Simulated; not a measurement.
{"formula": "Y5Pb3", "space_group": "P6_3/mcm", "property": "relaxed structure and ground state", "method": {"name": "rVV10", "program": "VASP 6.6.1", "in_general": "The crystal is relaxed with density functional theory in VASP, a plane-wave PAW code, using rVV10, a nonlocal van der Waals functional, with spin. DFT starts from a learned potential's guess (PET-MAD or PET-OMat) where that lies near the starting structure, and from the starting structure too where the guess goes far. A few collinear magnetic orders are tried wherever a moment survives, and the relaxation keeps the starting symmetry unless such an order lowers it. All this is at 0 K, for perfectly ordered crystals, without zero-point energy, spin–orbit coupling or a Hubbard U. VASP gives the energies, forces and stresses, and our own optimiser moves the atoms and the cell, with the stress corrected for the finite cutoff."}, "values": {"volume_Å3_per_atom": 29.95, "density_g_per_cm3": 7.39, "formation_energy_eV_per_atom": -0.537, "band_gap_eV": 0.0, "magnetic_order": "none"}, "structure": {"cell": {"a": 9.113, "c": 6.663}, "sites": [["Y", "4d", "1/3", "2/3", 0], ["Y", "6g", 0.2362, 0, 0.25], ["Pb", "6g", 0.6053, 0, 0.25]], "relaxed_in": "rVV10", "starting_structure": "a calculated one from the Materials Project", "before_relaxation": {"space_group": "P6_3/mcm", "cell": {"a": 9.034, "c": 6.658}, "sites": [["Y", "4d", "1/3", "2/3", 0], ["Y", "6g", 0.2389, 0, 0.25], ["Pb", "6g", 0.6065, 0, 0.25]]}}, "notes_on_the_results": {"notes": ["Relaxed Y₅Pb₃: space group P6_3/mcm, 16 atoms in the primitive cell, 29.95 Å³ per atom, 7.39 g/cm³", "Neighbours: Y1 has 6 Pb at 3.26 Å and 8 Y (2 at 3.33 and 6 at 3.93 Å). Y2 has 5 Pb (2 at 3.14, 1 at 3.36 and 2 at 3.63 Å) and 10 Y (2 at 3.73, 4 at 3.93 and 4 at 3.97 Å). Pb has 9 Y at 3.14 to 3.63 Å. The shortest Pb–Pb distance is 3.84 Å.", "Formation energy: −0.537 eV per atom, from hcp Y (space group P6_3/mmc) and fcc Pb (space group Fm-3m).", "Magnetism: no moments. No lower state came from starting with parallel spins.", "Band gap (rVV10): none, so it is a metal. The density of states at the Fermi level, averaged over about 0.1 eV, is 0.59 per eV per atom."]}, "run_times": {"this_calculation": ["VASP, rVV10 single point, 4 runs (16 atoms): from 91 s (12 k-points, spin-polarised, light settings) to 7.9 min (150 k-points) on 32 vCPUs (AMD EPYC), summing to 18 min.", "The learned potential PET-OMat, finite-difference Hessian to precondition DFT's relaxation (16 atoms): 8 s on 4 vCPUs (AMD EPYC).", "VASP, rVV10 relaxation (16 atoms, 80 k-points, 10 steps): 27 min on 32 vCPUs (AMD EPYC).", "VASP, rVV10 single point with band energies (16 atoms, 150 k-points, bands at 35 k-points): 9.7 min on 32 vCPUs (AMD EPYC).", "Together these used 29 vCPU-hours."]}}